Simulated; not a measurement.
{"formula": "Y4RuAg3", "space_group": "P4/mmm", "property": "Mössbauer parameters", "of": {"nucleus": "99Ru"}, "method": {"name": "r²SCAN", "program": "dft", "known_error": "In our tests its isomer shifts missed 11 measured ones by 0.06 mm/s on average, of a range of 1.9."}, "notes": ["The parameters are for atoms at rest. Velocities are for the γ ray of 89.4 keV. The coupling is eQVzz, for the excited level's tabulated quadrupole moment Q of +231 mb (Stone, IAEA, INDC(NDS)-0833, 2021).", "The isomer shift is against Ru metal, from the density at the nucleus by a straight line that is fitted to the measured shifts of 11 sites. Four of those are complex ions, which we calculated in salts of our own choice. We haven't compared this nucleus's calculated couplings with measured ones."], "structure": {"cell": {"a": 3.521, "c": 14.636}, "sites": [["Y", "2g", 0, 0, 0.1115], ["Y", "2g", 0, 0, 0.3716], ["Ru", "1c", 0.5, 0.5, 0], ["Ag", "1d", 0.5, 0.5, 0.5], ["Ag", "2h", 0.5, 0.5, 0.2444]], "relaxed_in": "r²SCAN", "starting_structure": "a calculated one from the Alexandria database"}, "values": {"sites": {"Ru": {"isomer_shift_mm_per_s": -0.13, "quadrupole_coupling_mm_per_s": 0.18, "Vzz_1e21_V_per_m2": 2.37, "asymmetry": 0, "Vzz_axis": "along c"}}}, "ground_state": {"method": "r²SCAN", "program": "dft", "energy_above_hull_meV_per_atom": 14, "magnetic_order": "none"}, "notes_on_the_results": {"notes": ["By Löwdin's projections, Ru's d orbitals hold 7.54 electrons, and dxy + dx²−y² − (dxz + dyz)/2 − dz² is −0.12, with z along the axis of Vzz. These counts move charge from anions to cations, so they compare only between sites with like neighbours, and to about 0.03 electron. A positive imbalance makes Vzz more positive, but uneven p orbitals, which aren't counted, often outweigh it."]}, "run_times": {"this_property": ["r²SCAN single point with electric field gradients (8 atoms, 2,166 k-points): 13 s on 16 vCPUs (AMD EPYC).", "r²SCAN single point with electric field gradients (8 atoms, 972 k-points): 31 s on 4 vCPUs (AMD EPYC).", "r²SCAN single point (8 atoms, 484 k-points): 24 s on 4 vCPUs (AMD EPYC).", "Together these used 7.1 vCPU-minutes."]}}